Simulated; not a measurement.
{"formula": "Tl2HgSbS4", "space_group": "C2", "property": "relaxed structure and formation energy", "method": {"name": "r²SCAN+rVV10", "program": "our DFT code"}, "notes": ["A learned potential took the relaxation's first steps, and DFT finished it. No distortion of lower symmetry was looked for, except any that an order of spins or orbitals brings, so the crystal may be unstable against one.", "The values with spin–orbit coupling rest on a further run, with no atom moved. All the others leave it out. In our tests on six compounds, our DFT code and VASP differed by 0.01 eV per atom on average in the coupling's effect on the formation energy.", "The hull is built from a list of measured and predicted phases of these elements, in the same method. Most of those were relaxed by a learned potential and then loosely by DFT, which in a few left the potential's cell as it was.", "Without spin–orbit coupling, which lowers free atoms of Tl, Pb, Bi and Po, the cohesive energy is too high.", "The states at the Fermi level are averaged over about 0.1 eV.", "A label such as Tl1 counts that element's sites, in the structure's order.", "Our list of phases has no other structure of this formula, so none was compared."], "structure": {"cell": {"a": 9.071, "b": 8.121, "c": 6.862, "beta": 127.11}, "sites": [["Tl", "2a", 0, 0, 0], ["Tl", "2b", 0, 0.2552, 0.5], ["Hg", "2a", 0, 0.4845, 0], ["Sb", "2b", 0, 0.7597, 0.5], ["S", "4c", 0.1811, 0.5656, 0.4467], ["S", "4c", 0.2386, 0.2762, 0.0243]], "relaxed_in": "r²SCAN+rVV10", "before_relaxation": {"source": "a calculated one from the Alexandria database", "space_group": "C2", "cell": {"a": 9.257, "b": 8.977, "c": 6.922, "beta": 128.08}, "sites": [["Tl", "2a", 0, 0, 0], ["Tl", "2b", 0, 0.2641, 0.5], ["Hg", "2a", 0, 0.4597, 0], ["Sb", "2b", 0, 0.7327, 0.5], ["S", "4c", 0.1798, 0.5639, 0.4403], ["S", "4c", 0.2422, 0.2829, 0.0322]]}}, "values": {"formation_energy_eV_per_atom": -0.282, "energy_above_hull_meV_per_atom": 77, "cohesive_energy_eV_per_atom": 2.85, "band_gap_eV": 0.0, "states_at_fermi_level_per_eV_per_atom": 0.31, "unenhanced_sommerfeld_coefficient_mJ_per_K2_per_mol_of_atoms": 0.72, "density_g_per_cm3": 7.08, "volume_Å3_per_atom": 25.2, "magnetic_order": "none", "formation_energy_with_spin_orbit_eV_per_atom": -0.249, "band_gap_with_spin_orbit_eV": 0.0, "states_at_fermi_level_with_spin_orbit_per_eV_per_atom": 0.31, "dimensions_of_bonding": 3, "is_polar": true, "nearest_neighbours_Å": {"Sb–S": 2.46, "Hg–S": 2.54, "Tl–S": 2.87}, "neighbours": {"Tl1": "6 S (2 at 3.05, 2 at 3.07 and 2 at 3.13 Å) [TlS₆ octahedron, angles 73 to 107°]", "Tl2": "6 S (2 at 2.87, 2 at 3.10 and 2 at 3.15 Å) [TlS₆ octahedron, angles 74 to 120°]", "Hg": "4 S (2 at 2.54 and 2 at 2.67 Å) [HgS₄, with angles of 99, 100, 101 and 150°]", "Sb": "4 S (2 at 2.46 and 2 at 2.64 Å) [SbS₄, with angles of 92, 100 and 174°]", "S1": "1 Sb at 2.46 Å, 1 Hg at 2.54 Å (Sb–S–Hg 110°) and 3 Tl (1 at 3.10, 1 at 3.13 and 1 at 3.15 Å)", "S2": "1 Sb at 2.64 Å, 1 Hg at 2.67 Å and 3 Tl (1 at 2.87, 1 at 3.05 and 1 at 3.07 Å)"}, "shortest_distances_of_other_pairs_Å": {"Tl–Hg": 3.9, "Tl–Sb": 3.95}, "lowest_mixture_of_other_formulas": [{"formula": "Tl3SbS4", "space_group": "P-1", "share_of_atoms": 0.5, "formation_energy_eV_per_atom": -0.387, "structure_is_from": "the Materials Project"}, {"formula": "HgS", "space_group": "P3_221", "share_of_atoms": 0.25, "formation_energy_eV_per_atom": -0.242, "structure_is_from": "the Materials Project"}, {"formula": "TlSbS2", "space_group": "P-1", "share_of_atoms": 0.25, "formation_energy_eV_per_atom": -0.419}], "energy_above_that_mixture_meV_per_atom": 77}, "notes_on_the_results": {"notes": ["Through its 6 S, Tl1 shares edges with 4 Tl, 1 Hg and 2 Sb, and corners with 4 Tl (Tl–S–Tl 168°), 4 Hg and 2 Sb. Through its 6 S, Tl2 shares edges with 4 Tl, 2 Hg and 1 Sb, and corners with 4 Tl (Tl–S–Tl 154°), 2 Hg and 4 Sb. Through its 4 S, Hg shares edges with 3 Tl, and corners with 6 Tl and 4 Sb. Through its 4 S, Sb shares edges with 3 Tl, and corners with 6 Tl and 4 Hg.", "The formation energy is relative to hcp Tl, solid Hg, rhombohedral Sb and orthorhombic S₈.", "No lower state came from starting with parallel or opposed spins."], "on_the_method": {"known_error": "On compounds with a large volume per atom in our tests, it missed measured formation enthalpies by 0.06 eV per atom and volumes by 1.7% on average. Its competing phases and elements may have used any of our builds. Put on one zero, their energies agreed within 0.13 meV per atom in nine of ten, but about one magnetic run in fifty ended in another state."}}, "run_times": {"relaxation_and_ground_state": ["The learned potential PET-MAD, first guess at the structure, which DFT may not use (8 atoms): 18 s on 4 vCPUs (AMD EPYC).", "Our DFT code, r²SCAN+rVV10 single point, 4 runs (8 atoms): from 16 s (180 k-points, light settings) to 18 s (150 k-points, light settings) on 4 vCPUs (Intel Xeon), summing to 68 s.", "Our DFT code, r²SCAN+rVV10 single point, 8 runs (spin-polarised, light settings): from 8 s (8 atoms, 150 k-points) to 22 s (16 atoms, 75 k-points) on 16 vCPUs, summing to 1.7 min.", "Our DFT code, r²SCAN+rVV10 relaxation, 3 runs (8 atoms): from 11 s (180 k-points, 2 steps) to 81 s (448 k-points, 9 steps) on 16 vCPUs (Intel Xeon), summing to 1.9 min.", "Our DFT code, r²SCAN+rVV10 single point with band energies (8 atoms, 245 k-points, bands at 334 k-points): 22 s on 16 vCPUs (Intel Xeon).", "Our DFT code, r²SCAN+rVV10 single point with density of states (8 atoms, 100 k-points, 800-point k-mesh for the density of states): 10 s on 16 vCPUs (Intel Xeon).", "Our DFT code, r²SCAN+rVV10+SOC single point with density of states (8 atoms, 100 k-points, 800-point k-mesh for the density of states): 37 s on 16 vCPUs (Intel Xeon).", "Together these used 81 vCPU-minutes."]}}